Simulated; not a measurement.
{"formula": "RbMnPuO6", "space_group": "P312", "property": "effective masses", "method": {"name": "r²SCAN without spin–orbit coupling or phonons, as the bare bands' conductivity masses, averaged over each edge's carriers at 300 K", "program": "The DFT code and BoltzTraP2 26.3.1"}, "notes": ["A carrier's mass is the harmonic mean over directions.", "The distance to the next band is the least at one k-point, among the states within 0.1 eV of the edge.", "A density-of-states mass is that of one band with both spins which would hold as many carriers.", "The moments are held in their order, which a real crystal may have lost at 300 K. Another order, even of nearly the same energy, can halve or double a heavy mass.", "Values are capped at 50 mₑ. A heavier mass is only rough, and the interpolation's noise can make it far too light.", "In reality an actinide's 5f bands are much changed by spin–orbit coupling and by correlation, which are left out, so the figures for any edge that is made of them are only a rough guide.", "Coordinates of k are in the reciprocal axes of the conventional cell.", "The remaining notes are on the crystal's structure and ground state.", "A partly filled 5f shell has several states in r²SCAN, and a calculation can end in one that is up to 0.1 eV per atom above the lowest, with another gap and another ranking of the magnetic orders.", "r²SCAN puts the filled 5f levels of plutonium too high and the empty ones too low, so the real gap may be much wider than r²SCAN's, as it was by 1.5 to 2 eV in our tests of three dioxides.", "With spin–orbit coupling a gap in r²SCAN is usually too narrow, so it needn't be nearer the real one than the gap without.", "r²SCAN can choose the wrong magnetic order, or give one to a crystal that really has none."], "caution": "Some of these results are doubtful; see the notes after them.", "structure": {"cell": {"a": 5.182, "c": 6.363}, "sites": [["Rb", "1a", 0, 0, 0], ["Mn", "1d", "1/3", "2/3", 0.5], ["Pu", "1f", "2/3", "1/3", 0.5], ["O", "6l", 0.0147, 0.3797, 0.6662]], "relaxed_in": "r²SCAN", "starting_structure": "a calculated one from the Alexandria database"}, "values": {"electron_mass_mₑ": 7.5, "electron_masses_by_direction_mₑ": {"in the ab plane": 5.0, "along c": "over 50"}, "electron_density_of_states_mass_mₑ": 9.4, "effective_density_of_conduction_states_at_300_K_per_cm3": 7.2e+20, "conduction_bottom_at": "Γ", "distance_to_the_next_conduction_band_of_its_spin_eV": 0.0, "distance_to_the_conduction_bottom_of_the_other_spin_eV": 0.28, "hole_mass_mₑ": 4.8, "hole_masses_by_direction_mₑ": {"in the ab plane": 3.5, "along c": 26}, "hole_density_of_states_mass_mₑ": 4.6, "effective_density_of_valence_states_at_300_K_per_cm3": 2.5e+20, "valence_top_at": "near k = (0, 0, 0.38)", "distance_to_the_next_valence_band_of_its_spin_eV": 0.0, "distance_to_the_valence_top_of_the_other_spin_eV": 0.46}, "ground_state": {"method": "r²SCAN", "program": "dft", "energy_above_hull_meV_per_atom": 102, "magnetic_order": "ferromagnetic", "kind_of_order_is_decided_in_this_method": false}, "notes_on_the_results": {"notes": ["The conduction band comes within 0.02 eV of its bottom at a point near k = (0, 0, 0.38) too.", "Electrons, whose edge lies at Γ: 5.01 mₑ in the ab plane and 720 along c, with a harmonic mean of 7.50. Their band comes within 0.02 eV of that edge at a point near k = (0, 0, 0.38), where the gap counts as direct. Their density-of-states mass, that of one band with both spins which would hold as many carriers as all their valleys do, is 9.36 mₑ. Two bands of one spin meet at the edge, to within 5 meV. The other spin's edge lies about 0.28 eV higher.", "The gap of these bands, 1.28 eV, is well under HSE06's, 2.63, so their edges may be other states than the real ones, or have other shapes.", "The remaining notes are on the crystal's structure and ground state.", "The ground state's moments on plutonium are the spins alone, without the orbital moments that spin–orbit coupling brings. The real moments on plutonium, and their order, may be quite different, or they may vanish.", "The magnetic order is undecided, since the lowest states are too close to rank with confidence."], "on_the_method": {"known_error": "We have no test on magnets or on bands as narrow as its electrons' and holes', whose masses depend strongly on the functional, and whose real carriers often hop as small polarons."}}, "run_times": {"this_property": ["r²SCAN single point with band energies, 4 runs (9 atoms, 294 k-points, spin-polarised): from 17 s (bands at 55 k-points) to 35 s (bands at 164 k-points) on 16 vCPUs, summing to 1.8 min.", "r²SCAN single point with band energies (9 atoms, 294 k-points, bands at 2 k-points, spin-polarised): 52 s on 4 vCPUs (Intel Xeon).", "BoltzTraP2, band interpolation and Boltzmann transport (9 atoms, 9 bands, 191 irreducible k-points): 6 s on 4 vCPUs (AMD EPYC).", "Together these used 33 vCPU-minutes."]}}